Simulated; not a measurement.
{"material": "amorphous In₈₁Zn₁₉ oxide", "nominal_atomic_percent": {"In": 33.68, "O": 58.42, "Zn": 7.9}, "how_its_cells_were_made": "The learned potential PET-MAD-S 1.6 cooled 6 melts of about 101 atoms (starting temperature 3100 to 3300 K) at 68 to 210 K/ps, with its pressure corrected to DFT's, to 45% of their starting temperature, and then to 300 K in a few ps. VASP, in r²SCAN+rVV10 without spin, then relaxed each glass's atoms and volume at 0 K. Springs kept the hot anions from pairing. So fast a quench leaves more disorder than a real glass has, and the composition may really crystallise or unmix.", "cell": "Number 6 of 6. One cell's values scatter about the glass's.", "atoms_in_the_cell": {"In": 34, "O": 59, "Zn": 8}, "structure": {"method": "A learned potential's quench, last relaxed in r²SCAN+rVV10 by our DFT code.", "cubic_cell_side_angstrom": 10.959, "positions_angstrom": {"In": [[8.31, 7.24, 8.59], [1.29, 3.64, 10.12], [3.15, 9.67, 0.0], [8.91, 10.27, 8.02], [0.03, 10.88, 10.74], [0.29, 7.45, 9.95], [0.84, 10.91, 5.46], [0.55, 5.66, 7.2], [5.81, 6.5, 0.53], [5.62, 9.18, 8.75], [10.38, 3.1, 4.57], [10.4, 2.61, 1.56], [4.26, 8.67, 2.84], [10.11, 8.13, 5.38], [7.02, 1.14, 10.81], [5.38, 5.93, 3.88], [8.81, 4.45, 10.38], [0.58, 8.71, 2.5], [2.3, 0.94, 2.26], [8.19, 8.95, 0.39], [2.54, 6.27, 1.27], [6.42, 8.79, 5.5], [10.25, 5.84, 1.95], [1.88, 5.72, 4.25], [7.43, 3.4, 2.18], [6.19, 4.07, 8.66], [7.84, 5.33, 6.16], [6.99, 2.35, 5.3], [5.8, 0.51, 2.76], [4.36, 3.51, 0.54], [3.97, 0.27, 5.67], [3.09, 7.62, 6.57], [9.6, 2.35, 7.69], [9.04, 10.8, 3.15]], "O": [[5.84, 2.17, 1.31], [7.21, 10.56, 1.41], [5.98, 7.47, 2.48], [7.15, 4.81, 0.6], [4.61, 7.57, 5.12], [5.12, 1.67, 4.52], [10.63, 4.32, 0.38], [5.78, 2.08, 9.24], [2.45, 7.62, 3.05], [6.74, 7.89, 10.16], [4.08, 10.6, 1.82], [7.49, 8.75, 7.35], [2.89, 5.38, 7.29], [5.94, 3.71, 6.6], [4.93, 5.06, 10.01], [4.28, 10.64, 9.58], [9.77, 6.03, 9.42], [1.34, 9.54, 9.8], [10.06, 0.76, 9.05], [0.87, 4.27, 5.5], [7.2, 6.69, 4.78], [6.93, 5.88, 7.92], [1.23, 5.02, 2.46], [9.56, 6.54, 6.68], [3.13, 2.77, 10.0], [0.59, 7.31, 0.97], [5.25, 9.98, 4.18], [8.21, 9.19, 4.33], [7.24, 10.62, 9.37], [4.41, 5.29, 1.78], [9.84, 9.98, 1.34], [1.54, 10.2, 1.37], [8.05, 1.04, 6.81], [10.78, 9.81, 4.08], [1.25, 7.13, 5.61], [3.73, 4.77, 4.62], [0.4, 3.68, 8.2], [10.68, 1.47, 3.26], [2.45, 9.83, 6.46], [10.25, 7.19, 3.54], [2.03, 5.63, 10.29], [3.91, 7.84, 0.63], [8.76, 3.51, 5.83], [7.72, 1.46, 3.5], [3.2, 2.75, 2.15], [8.57, 2.37, 0.59], [9.4, 4.06, 2.89], [8.2, 3.4, 8.77], [6.31, 4.01, 3.79], [1.23, 7.39, 8.16], [9.5, 8.81, 9.61], [0.92, 1.74, 0.41], [2.4, 0.7, 4.33], [0.05, 1.73, 6.18], [3.34, 2.05, 7.0], [10.55, 9.66, 6.81], [8.58, 7.11, 1.37], [5.46, 10.44, 6.91], [4.14, 7.79, 8.36]], "Zn": [[1.6, 2.83, 6.8], [4.29, 3.19, 3.64], [8.01, 7.55, 3.16], [3.5, 6.07, 9.06], [4.02, 4.04, 6.47], [3.86, 1.43, 8.86], [1.24, 9.37, 7.92], [6.44, 0.88, 7.87]]}}, "density": {"method": "The volume that VASP's r²SCAN+rVV10 gave after the learned potential's quench.", "known_error": "It was 4% from the measured density (root mean square) in 45 oxide glasses and dense films.", "g_per_cm3": 6.78}, "thermal_conductivity": {"method": "Calculated by the harmonic theory of Allen and Feldman, in r²SCAN+rVV10 without spin, by our plane-wave PAW DFT code. That relaxed the cell's atoms again at its volume, to 0.003 eV/Å, and found its force constants by perturbation theory, at 500 eV and Γ. They were interpolated to 4×4×4 wavevectors, with the long-ranged forces of the Born charges. A mode's diffusivity sums its couplings to the others by the heat flux, and we gave that sum's delta function a Gaussian's standard deviation of 0.96 meV, which is four spacings of the lower half of the modes. The modes have Bose–Einstein statistics, and the structure is frozen at every temperature. Anharmonicity, the long free paths of sound waves, any electrons' heat and a film's interfaces are left out.", "known_error": "It usually reads low, and it failed its check on films. For about 55 bulk oxide glasses at room temperature, it gave a median 0.8 of the measured value, and 0.65 to 1.1 for eight in ten. About a quarter of those were measured as diffusivities, which we multiplied by our own heat capacities. For 19 oxide and nitride films the median was 0.8 too, but that range was 0.5 to 1.6, and it predicted the changes between one laboratory's films no better than assuming none. In–Zn and In–Ga–Zn oxides read 0.45 to 0.75, and no oxide of Hf or Zr could be checked. Other temperatures are nearly unchecked, and the cold values can be much lower still, as Si₃N₄'s was at 100 K.", "at_300_k_w_per_m_k": 0.804, "along_x_y_and_z_at_300_k_w_per_m_k": [0.775, 0.78, 0.858], "by_temperature_w_per_m_k": {"100 K": 0.471, "150 K": 0.609, "200 K": 0.701, "250 K": 0.762, "300 K": 0.804, "400 K": 0.854, "500 K": 0.88, "600 K": 0.896}}, "dielectric_response": {"method": "Perturbation theory in r²SCAN+rVV10 by our DFT code, on a shifted 2×2×2 mesh, with the ions' part from the harmonic modes at Γ. One soft mode can dominate that part in a cell.", "known_error": "These weren't themselves checked against measurements. In 356 oxide cells both constants were a median 2% above those of a method in VASP, whose static constant erred by about 25% against measured oxides. That one was 1.6 to 1.8 times too high for five of nine films with much La or Zr, and only 0.4 to 0.6 of the four highest measured constants, those of Nb₂O₅, SrTa₂O₆, LaLuO₃ and a bismuth borate.", "electronic_dielectric_constant": 4.58, "static_dielectric_constant": 17.3, "mean_born_charges_e": {"In": 3.26, "O": -2.17, "Zn": 2.11}}, "notes_on_the_results": {"remarks": ["3 of the 6 melts showed Bragg peaks at first, and ended amorphous only when cooled again, faster."]}, "run_times": ["r²SCAN+rVV10 relaxation, perturbation theory with a field and Allen–Feldman sums in our DFT code (101 atoms): 620 s on 16 vCPUs (AMD EPYC)."]}